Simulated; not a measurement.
{"formula": "ThOI", "space_group": "R-3m", "property": "Bader charges", "method": {"name": "r²SCAN+rVV10, with Bader's analysis of the density", "program": "our DFT code", "known_error": "In our tests on over 100 crystals, our DFT code's and VASP's mean charges of an element differed by 0.01 e in the median, and by about 0.3 e at most, in perchlorates, where our DFT code's match a calculation with all the electrons."}, "notes": ["A Bader charge is not an oxidation state: in a salt it's usually smaller, and in an alloy it also counts how the atoms share the space.", "Our own script averages the atoms' charges, and gives any maximum of the density on a bond between two like atoms of a non-metal or metalloid to those atoms.", "The values leave out spin–orbit coupling."], "caution": "The crystal's structure or ground state is in some doubt; see the notes after the results.", "structure": {"cell": {"a": 4.097, "c": 32.559}, "sites": [["Th", "6c", 0, 0, 0.2091], ["O", "6c", 0, 0, 0.1375], ["I", "6c", 0, 0, 0.3867]], "relaxed_in": "r²SCAN+rVV10", "starting_structure": "a calculated one from the Alexandria database"}, "values": {"mean_charges_e": {"Th": 2.17, "O": -1.44, "I": -0.65}, "mean_basin_volumes_Å3": {"Th": 21.9, "O": 12.6, "I": 43.5}, "electrons_outside_the_atoms_per_formula_unit": 0.08}, "ground_state": {"method": "r²SCAN+rVV10", "program": "our DFT code", "energy_above_hull_meV_per_atom": 3, "magnetic_order": "none"}, "notes_on_the_results": {"notes": ["The density has maxima away from the nuclei, whose 0.08 electrons per formula unit belong to no atom.", "The remaining notes are on the crystal's structure and ground state.", "At its size, the gap in r²SCAN+rVV10 is typically 20 to 40% too narrow, by our tests, and can be under half the real one."]}, "run_times": {"this_property": ["Our DFT code, r²SCAN+rVV10 single point with Bader charges (6 atoms, 338 k-points): 25 s on 4 vCPUs (Intel Xeon)."]}}